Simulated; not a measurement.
{"material": "amorphous Si₇₇N₁₃H₁₀ at 2.228 g/cm³", "family": "covalent amorphous films", "design": {"base": "Si", "second": "N", "second_percent": 13, "third": "H", "third_percent": 10, "fourth": null, "fourth_percent": 0, "packing": 93}, "nominal_atomic_percent": {"H": 10.0, "N": 13.0, "Si": 77.0}, "method": "One cell of this glass, which learned potentials quenched from the melt and DFT then relaxed. One cell's values scatter about the glass's. Springs hindered gas molecules from forming while it was hot, and where there is Si they also hinder any O from bonding to C or H. The density is an input. So fast a quench leaves far more dangling bonds than a real film has, and the composition may really crystallise or unmix. VASP then calculated the cells in r²SCAN+rVV10 at one k-point, without spin. A cell counts as relaxed if no force is over 0.15 eV/Å. A learned potential proposes how the ions follow a strain or a field, and directions in which it slides are pinned. That can leave one cell's modulus a fifth too high. The moduli are Voigt's averages, an upper bound. Neighbours are counted within 0.4 Å of the sum of their covalent radii but not across four-membered rings, and their means are over the atoms other than hydrogen. The mean bond length averages each kind of bond's median, and leaves out bonds to hydrogen. The formation energy is from the elements' crystals and molecules, whose runs had their own cutoff and k-meshes, with no correction. The electrons' responses are plain r²SCAN's. The spectrum is of independent electrons on a finer mesh, with the empty bands raised by HSE06's shift. The index is at 633 nm, from ε∞ in a finite field, with that spectrum's dispersion. A defect's absorption can pull a cell's index below √ε∞.", "check_against_measurements": {"summary": "Against measurements on deposited films, at their measured densities, this method's mean error, and its root-mean-square error in a change, were: Young's modulus 15% high and 31% (9 cases, and 4 with no value); index 31% high and 76% (10 cases, and 7 with no value); dielectric constant κ 4% low and 23% (13 cases, and 1 with no value). Over amorphous materials of all sorts, they were 1% high and 2% for 50 bond lengths, and 1% high and 13% for 53 coordination numbers. The index did no better than predicting no change. No formation energy or thermal conductivity was compared.", "properties": {"Young's modulus": {"bar": "missed, with an error in a change of 31%, against a bar of 22% and 143% for predicting no change", "least_change_taken_as_resolved": "37%"}, "dielectric constant κ": {"bar": "missed, with an error in a change of 23%, against a bar of 15% and 40% for predicting no change", "least_change_taken_as_resolved": "27%"}, "mean bond length": {"bar": "missed, with an error in a change of 2.7% among films, against a bar of 2% and 22% for predicting no change", "least_change_taken_as_resolved": "4%"}, "mean coordination number": {"bar": "missed, with an error in a change of 13% (15% among films), against a bar of 10% and 69% for predicting no change", "least_change_taken_as_resolved": "17%"}}, "failed": {"refractive index": "an error in a change of 76%, against a bar of 3.5% and 18% for predicting no change"}}, "atoms_in_the_cell": {"H": 10, "N": 14, "Si": 82}, "density_g_per_cm3": 2.228, "youngs_modulus_gpa": 102.808, "mean_coordination": 3.812, "mean_bond_length_angstrom": 2.233, "formation_energy_ev_per_atom": 0.006, "pressure_gpa": -2.456, "bulk_modulus_gpa": 65.994, "shear_modulus_gpa": 41.443, "failures": [], "structure_from_the_learned_potential": {"cubic_cell_side_angstrom": 12.32, "positions_angstrom": {"H": [[11.633, 9.897, 10.0], [0.326, 0.107, 4.714], [10.773, 7.724, 2.008], [7.999, 7.199, 3.66], [10.984, 7.662, 10.525], [9.337, 9.094, 11.541], [7.733, 4.594, 3.942], [9.305, 2.684, 10.784], [8.726, 6.371, 11.705], [4.002, 1.091, 6.434]], "N": [[9.883, 10.651, 4.114], [4.475, 10.95, 5.702], [10.242, 8.107, 2.799], [10.231, 0.304, 11.303], [5.389, 11.491, 10.442], [5.96, 0.661, 0.646], [6.861, 2.303, 2.934], [7.994, 12.102, 2.479], [7.731, 11.059, 12.153], [7.705, 9.448, 2.295], [7.484, 0.99, 10.599], [10.08, 10.585, 1.287], [8.543, 1.855, 0.772], [4.709, 0.745, 3.798]], "Si": [[0.434, 1.697, 6.895], [8.722, 6.272, 9.881], [3.438, 7.414, 0.99], [6.56, 12.186, 11.531], [8.36, 10.791, 1.42], [9.42, 4.349, 7.069], [0.824, 10.016, 3.158], [1.777, 11.95, 1.856], [5.54, 12.043, 8.718], [11.066, 11.633, 0.206], [7.702, 5.985, 7.183], [2.308, 9.336, 10.545], [1.217, 6.021, 11.113], [5.168, 7.393, 9.798], [7.496, 0.418, 5.679], [11.368, 1.048, 10.148], [11.8, 6.737, 9.678], [10.751, 9.955, 2.771], [6.212, 5.023, 1.203], [0.749, 5.559, 6.635], [8.537, 9.884, 8.737], [4.028, 6.386, 6.783], [0.357, 7.646, 7.721], [9.862, 11.315, 7.559], [4.181, 8.406, 7.914], [8.069, 9.707, 11.048], [9.603, 2.897, 1.788], [6.024, 9.647, 2.85], [5.318, 9.446, 6.161], [7.644, 3.862, 2.643], [4.424, 1.573, 0.585], [4.861, 3.714, 11.918], [5.411, 11.579, 4.382], [3.839, 12.028, 6.981], [11.644, 3.131, 0.666], [4.002, 4.078, 7.598], [9.013, 7.746, 7.942], [3.184, 7.19, 11.008], [5.086, 3.855, 5.447], [2.014, 9.311, 8.219], [10.787, 8.15, 6.376], [3.376, 1.176, 2.724], [5.482, 3.598, 9.524], [10.435, 4.855, 9.255], [2.329, 6.352, 5.114], [12.222, 2.724, 4.761], [1.177, 0.052, 10.0], [7.265, 1.147, 1.709], [5.342, 7.875, 4.247], [8.909, 1.438, 11.46], [4.773, 9.377, 0.811], [8.52, 2.076, 7.32], [7.034, 10.864, 7.227], [6.038, 6.043, 5.591], [1.21, 4.216, 1.515], [6.86, 1.679, 9.102], [2.563, 4.023, 11.942], [12.096, 0.887, 1.599], [10.616, 1.142, 7.936], [1.929, 2.992, 3.377], [0.995, 7.617, 3.479], [3.431, 4.653, 3.979], [6.593, 5.609, 9.233], [0.257, 10.461, 11.021], [1.248, 6.584, 1.317], [6.318, 8.306, 11.633], [11.136, 7.071, 4.296], [1.577, 11.658, 7.469], [5.954, 1.866, 4.358], [7.615, 6.727, 0.477], [10.672, 1.526, 3.402], [8.434, 7.885, 2.434], [4.009, 10.787, 11.349], [10.714, 10.368, 5.66], [1.662, 3.627, 7.75], [1.355, 3.788, 10.055], [2.649, 0.226, 11.982], [9.02, 12.188, 3.929], [11.53, 3.295, 10.647], [11.181, 4.812, 5.398], [4.627, 6.17, 2.576], [0.597, 11.083, 5.313]]}}, "structure_relaxed_by_dft": {"cubic_cell_side_angstrom": 12.32, "positions_angstrom": {"H": [[11.624, 9.818, 10.042], [0.428, 0.208, 4.812], [10.831, 7.726, 2.044], [7.99, 7.224, 3.684], [11.125, 7.527, 10.78], [9.382, 9.133, 11.525], [7.852, 4.621, 3.875], [9.324, 2.666, 10.708], [8.76, 6.185, 11.946], [4.021, 1.085, 6.477]], "N": [[9.871, 10.675, 4.114], [4.421, 10.937, 5.673], [10.26, 8.114, 2.823], [10.229, 0.274, 11.293], [5.376, 11.474, 10.435], [5.945, 0.688, 0.619], [6.875, 2.35, 2.874], [7.985, 12.126, 2.458], [7.726, 11.074, 12.161], [7.728, 9.462, 2.308], [7.483, 0.965, 10.574], [10.087, 10.599, 1.298], [8.54, 1.864, 0.717], [4.761, 0.771, 3.814]], "Si": [[0.359, 1.638, 6.828], [8.752, 6.178, 9.691], [3.287, 7.435, 1.035], [6.549, 12.188, 11.523], [8.365, 10.809, 1.425], [9.45, 4.399, 7.107], [0.812, 10.052, 3.227], [1.769, 11.973, 1.896], [5.536, 12.02, 8.711], [11.076, 11.623, 0.204], [7.702, 6.021, 7.198], [2.302, 9.268, 10.583], [1.553, 5.734, 10.382], [5.207, 7.43, 9.831], [7.447, 0.455, 5.605], [11.36, 0.99, 10.107], [11.853, 6.685, 9.779], [10.761, 9.958, 2.783], [6.151, 5.07, 1.219], [0.711, 5.501, 6.711], [8.467, 9.928, 8.774], [4.035, 6.363, 6.832], [0.318, 7.612, 7.791], [9.631, 11.397, 7.458], [4.158, 8.396, 7.946], [8.09, 9.729, 11.074], [9.604, 2.92, 1.702], [6.04, 9.655, 2.848], [5.23, 9.432, 6.156], [7.65, 3.908, 2.577], [4.394, 1.582, 0.595], [4.781, 3.752, 11.938], [5.446, 11.587, 4.402], [3.844, 12.009, 6.988], [11.704, 3.147, 0.631], [4.016, 4.042, 7.552], [8.963, 7.823, 7.914], [3.224, 7.115, 11.028], [5.092, 3.866, 5.408], [1.975, 9.286, 8.258], [10.775, 8.207, 6.42], [3.402, 1.213, 2.749], [5.452, 3.577, 9.537], [10.539, 4.799, 9.273], [2.296, 6.362, 5.238], [12.183, 2.73, 4.727], [1.165, 12.307, 10.0], [7.264, 1.171, 1.674], [5.401, 7.839, 4.24], [8.915, 1.432, 11.416], [4.753, 9.33, 0.81], [8.491, 2.141, 7.333], [7.021, 10.843, 7.182], [6.027, 6.025, 5.602], [1.146, 4.409, 1.547], [6.843, 1.664, 9.091], [2.493, 4.235, 11.976], [12.093, 0.907, 1.582], [10.557, 1.145, 7.925], [1.89, 3.036, 3.355], [1.059, 7.671, 3.64], [3.365, 4.687, 4.026], [6.556, 5.61, 9.242], [0.255, 10.4, 11.052], [0.99, 6.852, 1.447], [6.366, 8.314, 11.655], [11.17, 7.114, 4.376], [1.598, 11.627, 7.515], [6.002, 1.932, 4.327], [7.626, 6.73, 0.499], [10.649, 1.551, 3.345], [8.456, 7.895, 2.449], [3.997, 10.756, 11.359], [10.701, 10.421, 5.668], [1.676, 3.487, 7.684], [1.577, 3.437, 9.996], [2.623, 0.193, 11.982], [9.015, 12.219, 3.903], [11.68, 3.232, 10.603], [11.174, 4.832, 5.385], [4.507, 6.18, 2.581], [0.605, 11.134, 5.346]]}}, "run_times": ["melt and quenches on learned NEPs in LAMMPS, and an anneal on PET-MAD-S 1.6, 6 runs (105 to 111 atoms): 3,116 to 5,513 s each on 4 vCPUs (AMD EPYC, Intel Xeon).", "r²SCAN+rVV10 relaxation in VASP, 6 runs (105 to 111 atoms): 500 to 1,012 s each on 16 vCPUs (AMD EPYC, Intel Xeon).", "r²SCAN response to a field in VASP, with no result, 2 runs: 94 to 117 s each on 16 vCPUs (AMD EPYC).", "r²SCAN+rVV10 elastic constants in VASP, 6 runs (105 to 111 atoms): 1,182 to 1,670 s each on 16 vCPUs (AMD EPYC, Intel Xeon).", "HSE06 levels in VASP, 4 runs (105 to 111 atoms): 101 to 160 s each on 16 vCPUs (AMD EPYC, Intel Xeon).", "r²SCAN optical spectrum in VASP, 4 runs (105 to 111 atoms): 386 to 1,235 s each on 16 vCPUs (AMD EPYC, Intel Xeon).", "r²SCAN response to a field in VASP, 2 runs (105 to 106 atoms): 1,189 to 2,046 s each on 16 vCPUs (AMD EPYC, Intel Xeon).", "r²SCAN+rVV10 force constants in VASP, 2 runs (105 to 106 atoms): 1,072 to 1,085 s each on 16 vCPUs (AMD EPYC)."]}